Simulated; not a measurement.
{"formula": "FePO4", "space_group": "Pnma", "property": "magnetic ground state among collinear orders", "method": {"name": "r²SCAN+U (U = 2.5 eV on Fe)", "program": "dft", "known_error": "On oxides and halides with a U in our tests, it told rightly whether a magnet has a net moment or is an antiferromagnet in 158 of 184, missed measured ordered moments by 0.3 μB on average, and gave an order to 10 of 11 that really have none. Its competing phases and elements may have used any of our builds. Put on one zero, their energies agreed within 0.13 meV per atom in nine of ten, but about one magnetic run in fifty ended in another state."}, "notes": ["The moments are spins alone, and a site's is that within a sphere whose radius is about 0.4 of its atom's shortest bond.", "A label such as O3 counts that element's sites, in the structure's order.", "A crystal with this formula and space group has been made, but this one began from another, predicted structure, and needn't have the same arrangement of atoms.", "In our tests on oxides, the gap in r²SCAN with a U missed measured ones by 0.5 eV on average, and was about as often too wide as too narrow."], "caution": "Some of these results are doubtful; see the notes after them.", "structure": {"cell": {"a": 8.643, "b": 6.509, "c": 4.721}, "sites": [["Fe", "4a", 0, 0, 0], ["P", "4c", 0.1767, 0.25, 0.4728], ["O", "4c", 0.1196, 0.25, 0.7844], ["O", "4c", 0.3575, 0.25, 0.4418], ["O", "8d", 0.1213, 0.0551, 0.3275]], "relaxed_in": "r²SCAN+U (U = 2.5 eV on Fe)", "starting_structure": "a calculated one from the Alexandria database"}, "values": {"magnetic_order": "antiferromagnetic", "kind_of_order_is_decided_in_this_method": true, "net_moment_μB_per_formula_unit": 0.0, "site_moments_μB": {"Fe": [3.97, -3.97], "O3": [0.08, -0.08]}, "list_of_orders": [{"order": "the ground state's order (spins opposed in all of the Fe–Fe pairs at 3.25 Å, none at 4.72 Å and none at 4.93 Å)", "energy_meV_per_magnetic_atom": -30}, {"order": "spins opposed in all of the Fe–Fe pairs at 3.25 Å, none at 4.72 Å and half at 4.93 Å", "energy_meV_per_magnetic_atom": -24}, {"order": "spins opposed in half of the Fe–Fe pairs at 3.25 Å, all at 4.72 Å and half at 4.93 Å", "energy_meV_per_magnetic_atom": -20}, {"order": "spins opposed in all of the Fe–Fe pairs at 3.25 Å, none at 4.72 Å and all at 4.93 Å", "energy_meV_per_magnetic_atom": -16.9}, {"order": "parallel spins", "energy_meV_per_magnetic_atom": 0}]}, "ground_state": {"method": "r²SCAN+U", "program": "dft", "energy_above_hull_meV_per_atom": 9}, "notes_on_the_results": {"notes": ["By their coarse meshes of k-points, the list's energies can be several meV off.", "The crystal lies 9 meV per atom above another structure of this formula, one from the Materials Project in space group P-1.", "Spins are opposed in all of the Fe–Fe pairs at 3.25 Å. The spins form alternating (010) layers, 3.3 Å apart.", "This is the lowest state found from 16 collinear starts. The list's distances and energies, per Fe, are from rougher runs with fewer k-points, on the structure relaxed from parallel spins. With the two compared states relaxed and with the full k-points, this state lies 31 meV per Fe below parallel spins. The list leaves out further states, from −15.6 up."]}}